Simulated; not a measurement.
{"formula": "BaScAsH2", "space_group": "Cmcm", "property": "effective masses", "method": {"name": "r²SCAN without spin–orbit coupling or phonons, as the bare bands' conductivity masses, averaged over each edge's carriers at 300 K", "program": "The DFT code and BoltzTraP2 26.3.1"}, "notes": ["A carrier's mass is the harmonic mean over directions.", "The distance to the next band is the least at one k-point, among the states within 0.1 eV of the edge.", "Coordinates of k are in the reciprocal axes of the conventional cell."], "caution": "Some of these results are doubtful; see the notes after them.", "structure": {"cell": {"a": 3.973, "b": 12.603, "c": 7.516}, "sites": [["Ba", "4c", 0, 0.269, 0.25], ["Sc", "4a", 0, 0, 0], ["As", "4c", 0, 0.5407, 0.25], ["H", "8f", 0, 0.1578, 0.5542]], "relaxed_in": "r²SCAN", "starting_structure": "a calculated one from the Alexandria database"}, "values": {"electron_mass_mₑ": 0.11, "electron_masses_by_direction_mₑ": {"along c": 0.058, "along a": 0.11, "along b": 5.1}, "electron_density_of_states_mass_mₑ": 0.32, "effective_density_of_conduction_states_at_300_K_per_cm3": 4.5e+18, "conduction_bottom_at": "zone-boundary point k = (0, 1, 0)", "distance_to_the_next_conduction_band_eV": 1.33, "hole_mass_mₑ": 0.12, "hole_masses_by_direction_mₑ": {"along c": 0.048, "along a": 0.29, "along b": 10}, "hole_density_of_states_mass_mₑ": 0.43, "effective_density_of_valence_states_at_300_K_per_cm3": 7.1e+18, "valence_top_at": "zone-boundary point k = (0, 1, 0)", "distance_to_the_next_valence_band_eV": 0.32}, "ground_state": {"method": "r²SCAN", "program": "dft", "energy_above_hull_meV_per_atom": 0, "magnetic_order": "none"}, "notes_on_the_results": {"notes": ["The gap of these bands, 0.15 eV, is well under HSE06's with spin–orbit coupling, 0.44, so a light band's mass is probably too light.", "The remaining notes are on the crystal's structure and ground state.", "In r²SCAN, a gap as narrow as this crystal's is often half the real one, or less."], "on_the_method": {"known_error": "These bands' gap is far from HSE06's, which our tests don't cover, and a light band's mass can then be off by a factor of two or more."}}, "run_times": {"this_property": ["r²SCAN single point with band energies, 2 runs (10 atoms, 120 k-points): 10 s (bands at 66 k-points) and 17 s (bands at 92 k-points) on 4 vCPUs.", "r²SCAN single point with band energies, 4 runs (10 atoms, 120 k-points): from 5 s (bands at 179 k-points) to 20 s (bands at 249 k-points) on 16 vCPUs, summing to 39 s.", "BoltzTraP2, band interpolation and Boltzmann transport (10 atoms, 3 bands, 562 irreducible k-points): 16 s on 4 vCPUs (Intel Xeon).", "Together these used 13 vCPU-minutes."]}}